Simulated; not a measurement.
{"what": "The least recoil energy that knocks O off a surface, as in sputtering and in the ion step of plasma atomic layer etching", "surface": "amorphous HfO₂ with 6.7 OH per nm²", "kick": "It's given to the O atom, along the outward normal.", "series": "Other records change the material, its ending, the modifier, its coverage, the kicked atoms or the angle.", "method": "Born–Oppenheimer molecular dynamics in plane-wave PAW DFT, with r²SCAN in VASP, a cutoff of 400 eV and no dipole correction. It has Γ alone, Gaussian smearing of 0.08 eV, whose free energy it follows, and the PAW files H, Hf_pv and O.", "search": "The kicked atoms are given one common velocity, and the rest start still, at 0 K. Velocity Verlet moves them on VASP's forces, with no thermostat and a time step that keeps each move under about 0.1 Å. As bonds stretch, the electrons are solved again from spin-polarised starts, and a lower state is taken. A trial near the threshold then goes back to about where that state became the lower. The energy that it still gains is added to the outward motion of the kicked atoms and their ligands. A trial ends once the leading atom has turned back, or has come clear, with whatever it carries, by 2.5 Å more than the covalent radii's sum and at least 4 Å, or by 0.8 Å less once it's over the whole slab and pulled by under 0.2 eV/Å. One that does neither in 1.6 ps or 700 steps, or that nears the slab's next image, counts as not leaving. One that is clear counts as leaving if it has energy to spare. That is its kinetic energy along the normal, less the binding that remains and the numerical drift of the total energy, of which a hot molecule, or one with atoms that weren't kicked, is charged only its rise's share. The binding comes from the slab and the fragment calculated apart, each neutral and as it stands. Kicks are tried until one that takes it off and one that doesn't lie within 6%. That assumes that a stronger kick never does less, which can fail where the atom runs into others or can take them with it. Where that seemed likely, a weaker kick was tried too.", "limits": "This is one site and one direction, and counts only the first flight. What leaves is taken to be neutral, and the electrons stay in their lowest state that was found. Their total spin is free to change, which a real flight may be too quick for, and would then cost more. There are no vibrations, which would spread the threshold, and no spin–orbit coupling, which would lower it for a heavy open-shell atom. It isn't the ion energy at which sputtering begins, since an ion passes on only part of its energy, and that has to be turned outwards.", "check_against_measurements": "Three thresholds in r²SCAN were checked against electron-beam damage. A threshold's largest part is the energy to free an atom, which was checked by 24 elements' cohesive energies, without zero-point or spin–orbit terms. In r²SCAN those are a mean of 0.36 eV (6%) off, and the differences between elements 0.51 eV (25%), of which 94% have the right sign. The three thresholds meet the marks that were set beforehand, and those differences miss theirs, of 20%. Neither check has a surface of this sort, so it's unchecked.", "slab": "Hf₂₈H₁₄O₆₃, over 119 Å². The slab was cut from a glass that the learned potential PET-MAD-S 1.6 quenched from the melt, and that r²SCAN+rVV10 relaxed to zero stress. Its lower part is held, and carries three split water molecules. That potential placed the water, and annealed the slab, and r²SCAN+rVV10 then chose among several forms. This is one patch of 1.2 nm² of one glass, whose sites differ from each other and from other patches'. Its lattice is r²SCAN+rVV10's, from our DFT code. Its free atoms were relaxed in r²SCAN in VASP, to a largest force of 0.03 eV/Å.", "threshold_in_r²SCAN": {"eV": 12.0, "between_eV": [11.99, 12.65], "found": "where the spare energy vanishes, by interpolation", "the_O_leaves_just_above_it_as": "O", "ratio_to_the_frozen_removal_energy": 1.22, "note": "After a kick of 11.99 eV, O comes clear, but too slowly along the normal to get away. It then still has 0.7 eV of sideways motion, and wasn't followed further, so it might bounce off, and a kick under this threshold remove it in the end."}, "the_kicked_atoms": {"about": "In r²SCAN, before the kick. Bonds are judged by distance, up to 1.25 times the covalent radii's sum, but none is counted between a compound's cations, and only one for an H on a non-metal. Bader's charges scatter by about 0.1 e between like atoms.", "kicked_mass_Da": 16.0, "depth_of_the_O_under_the_highest_atom_Å": 3.17, "bonds_to_the_rest_Å": {"O–Hf": [2.1, 2.18, 2.23]}, "Bader_charges_e": {"the_kicked_O": -1.32, "mean_of_the_atoms_that_hold_it": {"Hf": 2.64}}, "the_slab's_gap_on_these_k_points_eV": 4.29}, "frozen_removal_energy": {"about": "The energy to take the kicked atoms far away with every atom frozen, theirs and the slab's, as single points on the r²SCAN structure. The slab and the free atoms are each neutral, and each the lowest that a few starting spins led to. The other methods start from r²SCAN's electronic states, and only rVV10 has long-range dispersion. Nothing relaxes, so it's more than a desorption energy.", "eV": {"r²SCAN": 9.81, "r²SCAN+rVV10": 9.89, "PBEsol": 10.1, "RPBE": 9.15, "HSE06": 9.46}, "the_methods": "agree that it costs energy", "spread_eV": 0.95, "spread_%_of_r²SCAN's": 9.6, "moments_in_r²SCAN_μB": {"free O": 2, "the slab that is left": 0.0}}, "trials_in_r²SCAN": [{"kick_eV": 11.99, "outcome": "O comes clear, but would fall back", "after_fs": 107, "steps_calculated": 88, "highest_rise_Å": 5.89, "kinetic_energy_along_the_normal_eV": 0.94, "binding_that_remains_eV": 0.83, "spare_eV": -0.01, "gained_by_changes_of_spin_state_eV": 0.05, "drift_of_the_total_energy_%_of_the_kick": 1.0}, {"kick_eV": 12.65, "outcome": "O leaves", "after_fs": 84, "steps_calculated": 75, "highest_rise_Å": 5.63, "kinetic_energy_along_the_normal_eV": 1.94, "binding_that_remains_eV": 0.9, "spare_eV": 0.9, "gained_by_changes_of_spin_state_eV": 0.07, "drift_of_the_total_energy_%_of_the_kick": 1.1}, {"kick_eV": 14.03, "outcome": "O leaves", "after_fs": 60, "steps_calculated": 62, "highest_rise_Å": 5.03, "kinetic_energy_along_the_normal_eV": 3.65, "binding_that_remains_eV": 0.69, "spare_eV": 2.84, "gained_by_changes_of_spin_state_eV": 0.07, "drift_of_the_total_energy_%_of_the_kick": 0.8}], "the_slowest_flight_that_left": {"about": "In r²SCAN, after the kick of 12.65 eV. The rise, the kinetic energy and the pull are along the normal, for the centre of mass of the kicked atoms with any ligands that hung on them, less any that have broken away. Their moment is that within the PAW spheres, which hold only part of it.", "columns": ["fs", "rise_Å", "kinetic_energy_eV", "the_cell's_potential_energy_eV", "pull_back_eV_per_Å", "moment_μB"], "rows": [[4.44, 0.54, 11.32, 1.35, 4.43, 0.0], [9.31, 1.07, 8.52, 4.09, 5.58, 0.0], [14.03, 1.51, 6.19, 6.21, 4.8, 0.0], [20.72, 2.04, 4.46, 7.68, 2.25, 0.68], [28.37, 2.57, 3.52, 8.57, 1.42, 0.74], [35.28, 3.01, 3.11, 8.88, 0.9, 1.01], [43.98, 3.52, 2.72, 9.04, 0.61, 1.06], [52.97, 4.02, 2.45, 9.12, 0.48, 1.11], [61.97, 4.5, 2.24, 9.42, 0.36, 1.17], [72.47, 5.04, 2.07, 9.67, 0.25, 1.18], [82.97, 5.55, 1.95, 9.82, 0.24, 1.18]], "hardest_pull_eV_per_Å": 5.59, "at_a_rise_of_Å": 0.98, "as_O_comes_clear": {"angle_from_the_normal_deg": 26, "kinetic_energy_of_its_sideways_motion_eV": 0.46, "kinetic_energy_of_the_slab_eV": 0.55, "largest_move_of_an_atom_of_the_slab_Å": 0.5}}, "least_energy_of_a_particle_that_could_give_the_kick": {"about": "By the kinematics of one elastic head-on collision, from the r²SCAN threshold. They hold only for one direct hit from behind the atom, as by an electron that has crossed a thin foil, and aren't thresholds for a plasma's ions.", "an_ion_eV": {"He": 18.7, "Ne": 12.2, "Ar": 14.7, "Kr": 22.3, "Xe": 31.0}, "an_electron_keV": 81.0}, "tests_of_the_method": {"The frozen removal energy in r²SCAN on a shifted 2×2 mesh": {"eV": 9.81, "difference_eV": 0.0, "difference_%": 0.1}}, "structure": {"about": "In Å, with atoms counted from 0.", "cell": [[11.045, 0.0, 0.0], [-0.301, 10.819, 0.0], [0.0, 0.0, 27.0]], "symbols": ["O", "O", "O", "Hf", "Hf", "O", "O", "O", "Hf", "O", "Hf", "Hf", "O", "O", "O", "O", "O", "Hf", "O", "Hf", "Hf", "O", "O", "Hf", "O", "O", "O", "O", "O", "Hf", "O", "O", "Hf", "O", "Hf", "Hf", "O", "Hf", "O", "O", "O", "O", "O", "O", "O", "O", "Hf", "Hf", "Hf", "O", "O", "Hf", "O", "O", "Hf", "O", "O", "O", "O", "Hf", "O", "Hf", "O", "Hf", "O", "O", "O", "O", "Hf", "O", "Hf", "O", "Hf", "Hf", "O", "O", "O", "O", "Hf", "O", "O", "O", "O", "Hf", "O", "H", "H", "O", "H", "H", "O", "H", "H", "O", "H", "H", "O", "H", "H", "O", "H", "H", "O", "H", "H"], "positions": [[4.261, 1.958, 4.916], [9.528, 8.735, 4.066], [10.165, 4.413, 4.75], [1.026, 4.792, 4.981], [-0.088, 9.996, 4.558], [4.146, 7.474, 2.655], [6.901, 8.256, 4.61], [1.971, 3.436, 3.627], [3.057, 7.979, 4.209], [5.046, 4.194, 6.951], [2.333, 1.742, 4.914], [5.618, 2.347, 6.356], [9.872, 0.572, 5.287], [7.57, 2.533, 5.751], [1.544, 9.102, 3.87], [0.983, 5.385, 6.872], [2.018, 6.307, 4.3], [8.725, 8.243, 5.782], [9.403, 6.454, 6.39], [8.717, 4.309, 6.109], [5.617, 9.168, 6.042], [10.53, 9.066, 6.431], [4.179, 6.117, 8.322], [4.028, 4.005, 8.752], [4.279, 2.08, 8.061], [5.564, 0.263, 6.567], [1.72, 0.124, 5.932], [3.958, 7.954, 6.117], [6.887, 7.56, 6.973], [8.797, 1.012, 6.78], [7.66, 9.826, 6.836], [9.74, 2.813, 7.216], [-0.152, 6.857, 7.828], [7.726, 4.499, 7.956], [0.732, 10.249, 7.7], [0.517, 3.438, 7.92], [1.548, 3.061, 6.13], [6.206, 5.764, 7.69], [1.466, 8.172, 7.661], [9.408, 8.091, 8.781], [9.954, 0.171, 8.254], [10.307, 5.039, 8.591], [6.846, 1.814, 8.203], [5.77, 4.236, 9.596], [5.192, 9.052, 8.168], [2.795, 10.173, 8.544], [5.153, 0.299, 8.627], [3.387, 7.977, 8.179], [7.381, 8.693, 8.742], [0.966, 1.477, 8.329], [3.898, 2.865, 11.307], [7.477, 3.124, 9.606], [-0.066, 3.154, 10.221], [0.39, 6.869, 9.908], [4.187, 4.673, 12.787], [6.747, 6.88, 9.457], [0.449, 9.91, 9.72], [4.417, 0.178, 10.513], [6.678, 10.451, 9.485], [10.787, 1.066, 9.98], [8.286, 4.692, 10.79], [10.226, 5.152, 10.57], [8.856, 1.723, 10.241], [2.246, 10.091, 10.745], [2.098, 3.849, 9.15], [6.565, 1.866, 11.082], [7.947, 8.76, 10.816], [3.008, 8.112, 10.232], [10.157, 8.594, 10.735], [5.874, 5.315, 11.825], [7.424, 6.687, 11.365], [5.036, 2.801, 13.597], [7.913, 0.132, 11.122], [4.931, 1.331, 12.071], [1.57, 1.229, 11.053], [9.622, 10.518, 11.365], [6.248, 10.711, 12.688], [0.747, 5.051, 11.799], [1.865, 3.332, 11.153], [9.459, 6.837, 11.59], [3.193, 5.2, 11.007], [3.119, 10.683, 12.685], [0.988, 8.615, 11.84], [1.926, 6.802, 11.365], [6.962, 5.309, 5.578], [6.879, 6.044, 4.958], [6.892, 8.544, 3.691], [1.034, 0.885, 3.479], [0.503, 1.544, 3.021], [2.618, 3.776, 3.006], [4.565, 9.685, 4.312], [4.377, 10.627, 4.22], [3.936, 6.808, 2.0], [2.951, 6.45, 13.151], [3.157, 6.906, 13.975], [2.525, 10.725, 13.445], [2.353, 3.603, 13.231], [1.68, 4.172, 13.633], [5.418, 2.799, 14.479], [6.665, 7.632, 12.945], [6.067, 7.137, 13.53], [5.792, 4.867, 10.906], [4.914, 5.529, 14.464], [5.641, 5.211, 15.007], [6.16, 9.786, 12.997]], "held_atoms": [0, 1, 2, 3, 4, 5, 6, 7, 8, 9, 10, 11, 12, 13, 14, 15, 16, 17, 18, 19, 20, 21, 24, 25, 26, 27, 28, 29, 30, 31, 32, 33, 34, 35, 36, 37, 38, 42, 44, 47, 84, 85, 86, 87, 88, 89, 90, 91, 92], "kicked_atoms": [82], "direction_of_the_kick": [0, 0, 1], "moves_of_over_0.2_Å_by_the_end_of_the_trial_at_12.65_eV": {"O 82": [0.88, -1.0, 5.63], "O 93": [-0.15, 0.06, 0.14], "H 94": [-0.4, -0.15, 0.26], "H 95": [0.21, 0.16, 0.05], "O 102": [0.13, -0.17, 0.02], "H 103": [-0.04, 0.09, 0.25]}}, "run_times": ["r²SCAN relaxation in VASP (105 atoms): 706 s on 32 vCPUs (Intel Xeon).", "single point in VASP (r²SCAN), 7 runs (104 to 105 atoms): 151 to 594 s each on 32 vCPUs (AMD EPYC, Intel Xeon).", "single points of a free atom or molecule in VASP, in several spin states (r²SCAN) (1 atoms): 37 s on 16 vCPUs (AMD EPYC).", "a leg of a r²SCAN trajectory in VASP, 10 runs (105 atoms): 2,716 to 5,228 s each on 32 vCPUs (AMD EPYC, Intel Xeon).", "single points in VASP (r²SCAN, r²SCAN+rVV10, PBEsol, RPBE), 2 runs (104 to 105 atoms): 145 to 197 s each on 32 vCPUs (AMD EPYC).", "single points of a free atom or molecule in VASP, in several spin states (r²SCAN, r²SCAN+rVV10, PBEsol, RPBE) (1 atoms): 45 s on 16 vCPUs (AMD EPYC).", "r²SCAN single point in VASP, with Bader's charges by critic2 (105 atoms): 172 s on 32 vCPUs (AMD EPYC).", "single points in VASP (r²SCAN, HSE06), 2 runs (104 to 105 atoms): 701 to 818 s each on 32 vCPUs (AMD EPYC, Intel Xeon).", "single points of a free atom or molecule in VASP, in several spin states (r²SCAN, HSE06) (1 atoms): 55 s on 16 vCPUs (AMD EPYC)."]}